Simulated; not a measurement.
{"material": "amorphous Nd₀.₆Ga₀.₄O₀.₉₁N₀.₃₉ on InP", "family": "amorphous insulators on silicon, germanium and other cubic channels", "design": {"channel": "InP", "host": "Nd", "guest": "Ga", "share": 0.4, "nitrogen": 0.3}, "what": "one periodic stack of amorphous Nd₀.₆Ga₀.₄O₀.₉₁N₀.₃₉ and InP(001), with two interfaces", "formula": "Ga26In48Nd39N29O66P40", "method": "A stack is periodic, with two abrupt interfaces on InP(001), and has no native oxide, interlayer, hydrogen or fixed charge. Both of the channel's faces end in In. The insulator has just enough extra anions to take the electrons of the faces' cut bonds. The insulator was melted and quenched between the faces by the learned potential PET-MAD, with every mass set to 25 u, under restraints that keep the channel whole, its back bonds free of anions, the anions apart and the film unpolarised. Then r²SCAN relaxed it for up to about eight steps at one k-point, with the channel's inner planes held, and lined up the two sides by the potentials at their atoms. The insulator's edges are medians over 6 cells of the glass alone, which PET-MAD quenched and r²SCAN relaxed. They are from PBE0 with 1/ε∞ of exact exchange, in one snapshot of PET-MAD's zero-point and 300 K vibrations. The channel's edges are HSE06's at r²SCAN's lattice, with the valence edge raised as spin–orbit coupling raises r²SCAN's. The code is our DFT code, but for the channel's lattice and spin–orbit shift and the glass's ε∞, which are VASP's.", "check_against_measurements": {"summary": "This method failed its check, against internal photoemission from one group on 12 channels and photoemission from seven groups on silicon. Between channels, a change in the insulator's conduction edge over the channel's valence edge was 0.68 eV off (root mean square), where 0.5 was allowed and predicting no change gives 0.70. A change of insulator was 0.69 eV off for electrons, against 0.64, and 0.87 for holes, against 0.92. Without silica, both were about twice as far off as predicting no change. Against internal photoemission, the conduction edges of insulators other than silica lay 0.5 eV too low on silicon, on average, and 0.5 eV too high on germanium. Barriers for holes were 0.7 eV too high on average, and Al₂O₃'s and HfO₂'s on silicon 0.9 to 2.3 eV too high. Nine of the alloy channels weren't compared, SiGe among them. The channel's gap, which the barrier for electrons subtracts, is unchecked, as are the density, the permittivity and the bonds.", "properties": {}}, "known_limit": "Where our DFT code holds a lanthanide's 4f shell in the core, it uses pslibrary's PAW files with an added f projector. That projector was set by agreement with VASP, so a repeat in VASP isn't wholly independent.", "caveats": ["The potential feels no long-range field, and it sets where the ions near the interface end up, and so the interface's dipole. Melting eight pairs again in r²SCAN moved their mean barriers by up to 0.7 eV, and the standard errors leave that out.", "A stack has a gap if r²SCAN gives it over 0.3 eV at its one k-point. The others are averaged in, and the mean is unsound if they are the majority.", "The learned potential treated Nd as La. DFT has Nd with its 4f shell in the core, so the edges leave out any 4f levels.", "By our own rule, a cell is partly crystallised if its cations' strongest Bragg peak is over half a perfect crystal's. Glassy ones have 0.15 to 0.4 of it, and some lie between.", "The hybrid's gaps of these glasses can miss those of real films by about 2 eV either way. Silica's is 9.9 eV against a measured 8.9 (Afanas'ev and Stesmans, 2000)."], "this_stack": {"electron_barrier_ev": 1.445, "hole_barrier_ev": 0.793, "r2scan_gap_at_one_k_point_ev": 0.285}, "mean_of_all_stacks": {"electron_barrier_ev": 1.635, "hole_barrier_ev": 0.602, "percent_with_a_gap": 70.0}, "partly_crystallised": false, "strongest_bragg_peak_of_the_cations": 0.268, "mean_atom_of_the_channel_faces": {"bonds_to_insulator_anions": 1.938, "bonds_to_insulator_cations": 0.188, "bonds_along_the_face": 0.125, "share_with_under_four_bonds": 0.125}, "largest_force_left_ev_angstrom": 0.178, "quench_ps": 13.8, "structure_from_learned_potential": {"lattice_angstrom": [[11.81, 0.0, 0.0], [0.0, 11.81, 0.0], [0.0, 0.0, 36.192]], "sites_fractional": [["In", 0.9774, 0.9827, 0.4013], ["In", 0.2947, 0.2689, 0.4275], ["In", 0.9356, 0.4404, 0.3955], ["In", 0.2498, 0.743, 0.3998], ["In", 0.4703, 0.0076, 0.4255], ["In", 0.7776, 0.2597, 0.4085], ["In", 0.5196, 0.529, 0.4129], ["In", 0.7334, 0.7552, 0.4018], ["P", 0.1325, 0.3767, 0.3734], ["P", 0.3761, 0.1343, 0.3736], ["P", 0.1204, 0.8722, 0.3642], ["P", 0.3844, 0.6206, 0.3649], ["P", 0.6256, 0.3758, 0.3728], ["P", 0.8743, 0.1257, 0.3636], ["P", 0.6079, 0.8912, 0.3681], ["P", 0.8727, 0.6274, 0.3672], ["In", 0.0107, 0.2554, 0.3269], ["In", 0.2568, 0.0089, 0.3284], ["In", 0.9967, 0.7455, 0.3243], ["In", 0.2474, 0.4962, 0.3274], ["In", 0.4994, 0.2497, 0.3291], ["In", 0.7422, 0.9949, 0.3258], ["In", 0.5036, 0.7558, 0.326], ["In", 0.7444, 0.4976, 0.3266], ["P", 0.125, 0.125, 0.2855], ["P", 0.375, 0.375, 0.2855], ["P", 0.125, 0.625, 0.2855], ["P", 0.375, 0.875, 0.2855], ["P", 0.625, 0.125, 0.2855], ["P", 0.875, 0.375, 0.2855], ["P", 0.625, 0.625, 0.2855], ["P", 0.875, 0.875, 0.2855], ["In", 0.0, 0.0, 0.2447], ["In", 0.25, 0.25, 0.2447], ["In", 0.0, 0.5, 0.2447], ["In", 0.25, 0.75, 0.2447], ["In", 0.5, 0.0, 0.2447], ["In", 0.75, 0.25, 0.2447], ["In", 0.5, 0.5, 0.2447], ["In", 0.75, 0.75, 0.2447], ["P", 0.125, 0.375, 0.2039], ["P", 0.375, 0.125, 0.2039], ["P", 0.125, 0.875, 0.2039], ["P", 0.375, 0.625, 0.2039], ["P", 0.625, 0.375, 0.2039], ["P", 0.875, 0.125, 0.2039], ["P", 0.625, 0.875, 0.2039], ["P", 0.875, 0.625, 0.2039], ["In", 0.0, 0.25, 0.1632], ["In", 0.25, 0.0, 0.1632], ["In", 0.0, 0.75, 0.1632], ["In", 0.25, 0.5, 0.1632], ["In", 0.5, 0.25, 0.1632], ["In", 0.75, 0.0, 0.1632], ["In", 0.5, 0.75, 0.1632], ["In", 0.75, 0.5, 0.1632], ["P", 0.125, 0.125, 0.1224], ["P", 0.375, 0.375, 0.1224], ["P", 0.125, 0.625, 0.1224], ["P", 0.375, 0.875, 0.1224], ["P", 0.625, 0.125, 0.1224], ["P", 0.875, 0.375, 0.1224], ["P", 0.625, 0.625, 0.1224], ["P", 0.875, 0.875, 0.1224], ["In", 0.0128, 0.9957, 0.0791], ["In", 0.2555, 0.245, 0.0792], ["In", 0.9937, 0.5073, 0.0834], ["In", 0.2444, 0.7569, 0.0802], ["In", 0.5003, 0.9995, 0.0804], ["In", 0.755, 0.2463, 0.083], ["In", 0.4983, 0.4972, 0.083], ["In", 0.7512, 0.7501, 0.0818], ["P", 0.1201, 0.383, 0.0432], ["P", 0.3843, 0.1175, 0.0329], ["P", 0.1349, 0.8783, 0.0304], ["P", 0.366, 0.6171, 0.0412], ["P", 0.6304, 0.3755, 0.0442], ["P", 0.8867, 0.1294, 0.0399], ["P", 0.6236, 0.8683, 0.0405], ["P", 0.879, 0.6335, 0.0391], ["In", 0.9694, 0.2927, 0.0018], ["In", 0.3061, 0.9579, 0.9855], ["In", 0.9798, 0.7661, 0.9902], ["In", 0.1954, 0.5467, 0.0053], ["In", 0.5464, 0.23, 0.0015], ["In", 0.7637, 0.9921, 0.0047], ["In", 0.5117, 0.7145, 0.003], ["In", 0.7344, 0.5156, 0.0037], ["Ga", 0.8963, 0.3898, 0.6228], ["N", 0.9031, 0.2705, 0.6573], ["N", 0.9714, 0.7367, 0.6726], ["Nd", 0.8054, 0.1408, 0.6012], ["Nd", 0.4082, 0.213, 0.9136], ["Ga", 0.3052, 0.0987, 0.5917], ["O", 0.4888, 0.7582, 0.7307], ["O", 0.6659, 0.1159, 0.9775], ["Nd", 0.5686, 0.9122, 0.6233], ["O", 0.2478, 0.239, 0.6072], ["Nd", 0.9659, 0.4941, 0.9334], ["O", 0.9637, 0.1923, 0.5533], ["O", 0.4939, 0.5577, 0.7948], ["O", 0.3389, 0.0673, 0.765], ["Nd", 0.11, 0.8708, 0.6479], ["O", 0.48, 0.5766, 0.5522], ["Nd", 0.6312, 0.6908, 0.688], ["O", 0.1232, 0.5715, 0.8864], ["Nd", 0.1678, 0.5861, 0.6823], ["O", 0.2539, 0.7958, 0.6935], ["N", 0.1855, 0.2203, 0.5005], ["N", 0.7419, 0.7755, 0.6228], ["N", 0.756, 0.8262, 0.8761], ["Ga", 0.7783, 0.9389, 0.7463], ["O", 0.5551, 0.4944, 0.7073], ["O", 0.9566, 0.3566, 0.8879], ["Nd", 0.5141, 0.9565, 0.7725], ["O", 0.9269, 0.9933, 0.7493], ["O", 0.6278, 0.1895, 0.5344], ["Nd", 0.1049, 0.4031, 0.7686], ["N", 0.6367, 0.6265, 0.9694], ["Nd", 0.9579, 0.9468, 0.8934], ["O", 0.9904, 0.2485, 0.7373], ["N", 0.739, 0.8938, 0.6957], ["Nd", 0.5505, 0.0063, 0.5284], ["N", 0.3488, 0.0807, 0.5411], ["Ga", 0.5001, 0.1803, 0.6452], ["Ga", 0.5248, 0.7245, 0.5396], ["O", 0.4677, 0.8424, 0.569], ["N", 0.3773, 0.1336, 0.4648], ["O", 0.4207, 0.1519, 0.8492], ["O", 0.9132, 0.112, 0.9202], ["O", 0.2588, 0.517, 0.7327], ["Nd", 0.3546, 0.6731, 0.7715], ["Ga", 0.6987, 0.2337, 0.7531], ["Nd", 0.656, 0.8038, 0.9346], ["N", 0.6017, 0.941, 0.4639], ["Nd", 0.025, 0.8233, 0.4796], ["Ga", 0.7486, 0.6196, 0.6099], ["Ga", 0.3111, 0.7954, 0.471], ["O", 0.051, 0.0091, 0.4529], ["O", 0.975, 0.7291, 0.8395], ["Nd", 0.817, 0.8379, 0.5592], ["O", 0.8327, 0.3882, 0.9727], ["Nd", 0.4248, 0.5931, 0.6165], ["O", 0.8353, 0.6212, 0.5646], ["N", 0.0958, 0.6311, 0.9677], ["O", 0.7734, 0.28, 0.7986], ["O", 0.6912, 0.9861, 0.5745], ["O", 0.2836, 0.472, 0.6459], ["Ga", 0.7018, 0.2471, 0.495], ["Nd", 0.6632, 0.4899, 0.7617], ["O", 0.354, 0.8692, 0.4278], ["O", 0.2917, 0.3431, 0.7932], ["Ga", 0.9214, 0.3487, 0.7036], ["N", 0.3872, 0.244, 0.6839], ["Nd", 0.8824, 0.7043, 0.7788], ["O", 0.4503, 0.8053, 0.8066], ["O", 0.8359, 0.5249, 0.6463], ["O", 0.2045, 0.9785, 0.6006], ["Nd", 0.3061, 0.0693, 0.7025], ["Ga", 0.6482, 0.0335, 0.6934], ["O", 0.1252, 0.0323, 0.6836], ["Nd", 0.6587, 0.3821, 0.6599], ["O", 0.2184, 0.6032, 0.8138], ["N", 0.5205, 0.6872, 0.8969], ["Nd", 0.252, 0.1539, 0.8189], ["O", 0.5374, 0.3207, 0.9511], ["O", 0.7535, 0.5915, 0.8089], ["O", 0.9764, 0.7482, 0.9168], ["O", 0.2498, 0.288, 0.8784], ["O", 0.7623, 0.3458, 0.7217], ["N", 0.1514, 0.2878, 0.471], ["N", 0.6692, 0.756, 0.519], ["N", 0.6172, 0.0235, 0.8266], ["Nd", 0.5902, 0.2516, 0.837], ["N", 0.7409, 0.8416, 0.7865], ["Nd", 0.0437, 0.6153, 0.5664], ["Ga", 0.402, 0.7898, 0.9115], ["Ga", 0.0843, 0.615, 0.8386], ["O", 0.0135, 0.438, 0.5939], ["O", 0.7615, 0.3352, 0.5983], ["Ga", 0.3415, 0.3276, 0.6398], ["O", 0.167, 0.5011, 0.5261], ["N", 0.6145, 0.5408, 0.6204], ["O", 0.2198, 0.9041, 0.4974], ["N", 0.4197, 0.9444, 0.8942], ["O", 0.4376, 0.8342, 0.9655], ["N", 0.6483, 0.1224, 0.6506], ["Ga", 0.8448, 0.8387, 0.6581], ["Nd", 0.5932, 0.7097, 0.8341], ["O", 0.8166, 0.5697, 0.8918], ["O", 0.8411, 0.8715, 0.9689], ["N", 0.4356, 0.7356, 0.4948], ["N", 0.4922, 0.3219, 0.6186], ["Nd", 0.9755, 0.1427, 0.4915], ["O", 0.4166, 0.3553, 0.5272], ["Nd", 0.8492, 0.4284, 0.8429], ["N", 0.2405, 0.8079, 0.913], ["O", 0.9558, 0.6165, 0.4852], ["Ga", 0.367, 0.2194, 0.5124], ["O", 0.9173, 0.9718, 0.6369], ["O", 0.7026, 0.3543, 0.8796], ["Nd", 0.4039, 0.3745, 0.7356], ["O", 0.3906, 0.4364, 0.4433], ["O", 0.844, 0.8848, 0.4294], ["Nd", 0.1034, 0.5083, 0.4653], ["O", 0.592, 0.145, 0.8958], ["O", 0.7893, 0.6166, 0.7255], ["Nd", 0.5917, 0.4924, 0.9159], ["Ga", 0.5182, 0.0241, 0.866], ["Ga", 0.7467, 0.9298, 0.8328], ["O", 0.4199, 0.0592, 0.6236], ["N", 0.0066, 0.4865, 0.7083], ["Nd", 0.9488, 0.0918, 0.6924], ["Ga", 0.7583, 0.9848, 0.4624], ["Ga", 0.5816, 0.7765, 0.4714], ["O", 0.1919, 0.7118, 0.6015], ["N", 0.1968, 0.687, 0.4551], ["N", 0.6856, 0.0812, 0.742], ["Nd", 0.3645, 0.5248, 0.5006], ["O", 0.146, 0.0349, 0.8716], ["N", 0.6377, 0.6516, 0.4409], ["O", 0.0287, 0.7997, 0.5422], ["Nd", 0.588, 0.3859, 0.5655], ["O", 0.5646, 0.3068, 0.7681], ["N", 0.477, 0.7513, 0.6497], ["Ga", 0.9062, 0.5984, 0.6887], ["O", 0.7019, 0.3982, 0.5016], ["O", 0.8592, 0.9632, 0.5025], ["O", 0.4814, 0.9681, 0.6972], ["Ga", 0.4084, 0.816, 0.6904], ["O", 0.9969, 0.521, 0.8067], ["Ga", 0.1334, 0.6989, 0.9205], ["Nd", 0.7653, 0.5846, 0.4977], ["Ga", 0.868, 0.7114, 0.8787], ["Nd", 0.7469, 0.2176, 0.9277], ["Nd", 0.3094, 0.4518, 0.8502], ["Nd", 0.083, 0.2186, 0.9056], ["Nd", 0.9255, 0.1399, 0.7939], ["Ga", 0.2553, 0.0582, 0.4928], ["O", 0.8816, 0.0122, 0.8397], ["Nd", 0.1216, 0.3059, 0.5628], ["O", 0.2573, 0.0666, 0.9415], ["N", 0.774, 0.161, 0.4591], ["O", 0.4689, 0.3867, 0.8765], ["O", 0.0671, 0.3324, 0.9562], ["Ga", 0.2585, 0.9638, 0.9], ["O", 0.074, 0.2448, 0.8118], ["Nd", 0.2601, 0.848, 0.5612]]}, "structure_after_r2scan": {"lattice_angstrom": [[11.81, 0.0, 0.0], [0.0, 11.81, 0.0], [0.0, 0.0, 36.192]], "sites_fractional": [["In", 0.9708, 0.9812, 0.4035], ["In", 0.2834, 0.2709, 0.4348], ["In", 0.9343, 0.4323, 0.3944], ["In", 0.2434, 0.7487, 0.4015], ["In", 0.4577, 0.0122, 0.4293], ["In", 0.7737, 0.2569, 0.4095], ["In", 0.5131, 0.5295, 0.4154], ["In", 0.7299, 0.752, 0.4035], ["P", 0.1326, 0.3719, 0.3744], ["P", 0.3705, 0.1369, 0.3765], ["P", 0.1157, 0.876, 0.3647], ["P", 0.3796, 0.6231, 0.3669], ["P", 0.6205, 0.3771, 0.374], ["P", 0.8704, 0.1234, 0.3643], ["P", 0.605, 0.8897, 0.3696], ["P", 0.8724, 0.6262, 0.3688], ["In", 0.0083, 0.2526, 0.3276], ["In", 0.257, 0.0096, 0.3298], ["In", 0.9958, 0.7448, 0.3251], ["In", 0.2462, 0.4954, 0.3285], ["In", 0.497, 0.2478, 0.3307], ["In", 0.739, 0.9913, 0.3266], ["In", 0.5023, 0.7549, 0.3271], ["In", 0.7429, 0.4971, 0.3276], ["P", 0.125, 0.125, 0.2855], ["P", 0.375, 0.375, 0.2855], ["P", 0.125, 0.625, 0.2855], ["P", 0.375, 0.875, 0.2855], ["P", 0.625, 0.125, 0.2855], ["P", 0.875, 0.375, 0.2855], ["P", 0.625, 0.625, 0.2855], ["P", 0.875, 0.875, 0.2855], ["In", 0.0, 0.0, 0.2447], ["In", 0.25, 0.25, 0.2447], ["In", 0.0, 0.5, 0.2447], ["In", 0.25, 0.75, 0.2447], ["In", 0.5, 0.0, 0.2447], ["In", 0.75, 0.25, 0.2447], ["In", 0.5, 0.5, 0.2447], ["In", 0.75, 0.75, 0.2447], ["P", 0.125, 0.375, 0.2039], ["P", 0.375, 0.125, 0.2039], ["P", 0.125, 0.875, 0.2039], ["P", 0.375, 0.625, 0.2039], ["P", 0.625, 0.375, 0.2039], ["P", 0.875, 0.125, 0.2039], ["P", 0.625, 0.875, 0.2039], ["P", 0.875, 0.625, 0.2039], ["In", 0.0, 0.25, 0.1632], ["In", 0.25, 0.0, 0.1632], ["In", 0.0, 0.75, 0.1632], ["In", 0.25, 0.5, 0.1632], ["In", 0.5, 0.25, 0.1632], ["In", 0.75, 0.0, 0.1632], ["In", 0.5, 0.75, 0.1632], ["In", 0.75, 0.5, 0.1632], ["P", 0.125, 0.125, 0.1224], ["P", 0.375, 0.375, 0.1224], ["P", 0.125, 0.625, 0.1224], ["P", 0.375, 0.875, 0.1224], ["P", 0.625, 0.125, 0.1224], ["P", 0.875, 0.375, 0.1224], ["P", 0.625, 0.625, 0.1224], ["P", 0.875, 0.875, 0.1224], ["In", 0.014, 0.9959, 0.0783], ["In", 0.2584, 0.2407, 0.0775], ["In", 0.9978, 0.5024, 0.0827], ["In", 0.2447, 0.7571, 0.0792], ["In", 0.4973, 0.001, 0.0796], ["In", 0.7565, 0.2447, 0.082], ["In", 0.4981, 0.497, 0.082], ["In", 0.752, 0.748, 0.0823], ["P", 0.1209, 0.3791, 0.0406], ["P", 0.3799, 0.1094, 0.0302], ["P", 0.1343, 0.8781, 0.0297], ["P", 0.3678, 0.6187, 0.0389], ["P", 0.6291, 0.3722, 0.0435], ["P", 0.8884, 0.1288, 0.0383], ["P", 0.6211, 0.864, 0.0419], ["P", 0.8772, 0.6275, 0.0403], ["In", 0.9741, 0.2876, 0.9971], ["In", 0.3087, 0.9348, 0.9762], ["In", 0.9744, 0.7642, 0.9937], ["In", 0.1901, 0.5506, 0.0049], ["In", 0.5423, 0.227, 0.0005], ["In", 0.7584, 0.9877, 0.0062], ["In", 0.523, 0.7086, 0.0012], ["In", 0.7411, 0.505, 0.0026], ["Ga", 0.8898, 0.3805, 0.6214], ["N", 0.9052, 0.2621, 0.6568], ["N", 0.9681, 0.7296, 0.6726], ["Nd", 0.8074, 0.1274, 0.6068], ["Nd", 0.4134, 0.2204, 0.9102], ["Ga", 0.3031, 0.0907, 0.5954], ["O", 0.4833, 0.7324, 0.7288], ["O", 0.6678, 0.1164, 0.9793], ["Nd", 0.5655, 0.9061, 0.6233], ["O", 0.243, 0.2315, 0.6105], ["Nd", 0.9753, 0.4917, 0.93], ["O", 0.9503, 0.1698, 0.5594], ["O", 0.4758, 0.5245, 0.7907], ["O", 0.3445, 0.0524, 0.767], ["Nd", 0.114, 0.8553, 0.6496], ["O", 0.4702, 0.5737, 0.5554], ["Nd", 0.6283, 0.6824, 0.6871], ["O", 0.1191, 0.5901, 0.8892], ["Nd", 0.1682, 0.573, 0.6834], ["O", 0.2483, 0.7645, 0.6921], ["N", 0.1527, 0.2228, 0.5055], ["N", 0.7377, 0.7716, 0.6235], ["N", 0.7572, 0.8221, 0.8741], ["Ga", 0.7816, 0.9306, 0.746], ["O", 0.5552, 0.4854, 0.7063], ["O", 0.9865, 0.3826, 0.8792], ["Nd", 0.5146, 0.9476, 0.7728], ["O", 0.9229, 0.0025, 0.7451], ["O", 0.58, 0.186, 0.5248], ["Nd", 0.1057, 0.395, 0.7681], ["N", 0.6435, 0.6135, 0.9685], ["Nd", 0.9652, 0.9595, 0.8882], ["O", 0.9974, 0.2474, 0.7365], ["N", 0.7316, 0.8759, 0.6976], ["Nd", 0.5463, 0.9858, 0.5301], ["N", 0.353, 0.0808, 0.5452], ["Ga", 0.5004, 0.1705, 0.6467], ["Ga", 0.5126, 0.7195, 0.5408], ["O", 0.4563, 0.8411, 0.5699], ["N", 0.3697, 0.139, 0.4699], ["O", 0.4266, 0.1478, 0.8488], ["O", 0.9162, 0.1228, 0.915], ["O", 0.2551, 0.507, 0.7344], ["Nd", 0.3567, 0.6601, 0.7719], ["Ga", 0.6938, 0.222, 0.7529], ["Nd", 0.6694, 0.7863, 0.9335], ["N", 0.5915, 0.9389, 0.4657], ["Nd", 0.0187, 0.8253, 0.4821], ["Ga", 0.7446, 0.6155, 0.61], ["Ga", 0.2986, 0.7986, 0.4739], ["O", 0.036, 0.0063, 0.4557], ["O", 0.9756, 0.7166, 0.8361], ["Nd", 0.8091, 0.8321, 0.5585], ["O", 0.8376, 0.3834, 0.9693], ["Nd", 0.4216, 0.5907, 0.6184], ["O", 0.8279, 0.6183, 0.5643], ["N", 0.085, 0.6335, 0.9677], ["O", 0.7761, 0.2752, 0.7986], ["O", 0.6868, 0.9851, 0.5747], ["O", 0.2884, 0.4684, 0.6471], ["Ga", 0.6844, 0.2492, 0.4935], ["Nd", 0.6588, 0.4769, 0.7598], ["O", 0.3473, 0.8706, 0.4311], ["O", 0.2909, 0.3252, 0.7888], ["Ga", 0.9188, 0.343, 0.7029], ["N", 0.3907, 0.2421, 0.686], ["Nd", 0.8744, 0.685, 0.7787], ["O", 0.4614, 0.788, 0.8041], ["O", 0.8305, 0.5146, 0.6462], ["O", 0.1972, 0.9723, 0.6016], ["Nd", 0.3191, 0.0663, 0.7037], ["Ga", 0.648, 0.0182, 0.6946], ["O", 0.1443, 0.0153, 0.6849], ["Nd", 0.6545, 0.3775, 0.6597], ["O", 0.2238, 0.5867, 0.8159], ["N", 0.5268, 0.6718, 0.895], ["Nd", 0.2593, 0.147, 0.8171], ["O", 0.5409, 0.3195, 0.9499], ["O", 0.7427, 0.5774, 0.8088], ["O", 0.984, 0.7743, 0.9135], ["O", 0.2596, 0.2899, 0.8744], ["O", 0.7585, 0.3346, 0.7215], ["N", 0.1318, 0.2869, 0.474], ["N", 0.6572, 0.7558, 0.5211], ["N", 0.6216, 0.0223, 0.8255], ["Nd", 0.6051, 0.2381, 0.8378], ["N", 0.749, 0.8332, 0.7866], ["Nd", 0.0375, 0.6108, 0.5653], ["Ga", 0.4145, 0.7822, 0.9095], ["Ga", 0.0867, 0.6024, 0.8391], ["O", 0.0042, 0.4297, 0.591], ["O", 0.7523, 0.3217, 0.5997], ["Ga", 0.3428, 0.3214, 0.6408], ["O", 0.1628, 0.518, 0.5245], ["N", 0.6109, 0.5341, 0.6205], ["O", 0.2122, 0.9107, 0.5014], ["N", 0.4148, 0.9179, 0.8814], ["O", 0.4717, 0.8309, 0.9602], ["N", 0.6433, 0.1017, 0.6512], ["Ga", 0.842, 0.8331, 0.6596], ["Nd", 0.6026, 0.7078, 0.8349], ["O", 0.8244, 0.573, 0.8921], ["O", 0.8319, 0.8609, 0.9719], ["N", 0.4244, 0.7286, 0.496], ["N", 0.4942, 0.3097, 0.6198], ["Nd", 0.961, 0.1346, 0.4951], ["O", 0.4128, 0.3556, 0.532], ["Nd", 0.8467, 0.4303, 0.8422], ["N", 0.2524, 0.8198, 0.9256], ["O", 0.942, 0.6188, 0.4878], ["Ga", 0.4173, 0.2093, 0.517], ["O", 0.9167, 0.9706, 0.642], ["O", 0.7182, 0.3431, 0.8813], ["Nd", 0.4061, 0.3731, 0.7359], ["O", 0.3892, 0.4397, 0.4477], ["O", 0.8373, 0.8816, 0.4318], ["Nd", 0.0905, 0.5182, 0.4668], ["O", 0.5933, 0.1323, 0.8966], ["O", 0.7835, 0.604, 0.7249], ["Nd", 0.602, 0.4833, 0.9144], ["Ga", 0.5201, 0.0181, 0.8647], ["Ga", 0.7509, 0.9271, 0.8308], ["O", 0.409, 0.0485, 0.6305], ["N", 0.004, 0.48, 0.7088], ["Nd", 0.9753, 0.0916, 0.6913], ["Ga", 0.7497, 0.9811, 0.4639], ["Ga", 0.5708, 0.773, 0.4723], ["O", 0.1787, 0.7076, 0.6014], ["N", 0.1802, 0.6968, 0.4561], ["N", 0.6784, 0.0682, 0.7433], ["Nd", 0.3544, 0.5181, 0.5045], ["O", 0.1491, 0.0328, 0.8716], ["N", 0.6344, 0.6494, 0.4435], ["O", 0.0148, 0.7978, 0.5441], ["Nd", 0.5821, 0.3923, 0.5682], ["O", 0.5649, 0.2989, 0.7698], ["N", 0.475, 0.7479, 0.6488], ["Ga", 0.9037, 0.5909, 0.6884], ["O", 0.6939, 0.3961, 0.5073], ["O", 0.8461, 0.9566, 0.5048], ["O", 0.4744, 0.9495, 0.7013], ["Ga", 0.4027, 0.8005, 0.6906], ["O", 0.9985, 0.5105, 0.8055], ["Ga", 0.1322, 0.7128, 0.9231], ["Nd", 0.7567, 0.5833, 0.5], ["Ga", 0.8781, 0.7158, 0.8775], ["Nd", 0.7456, 0.2095, 0.9289], ["Nd", 0.337, 0.4364, 0.8397], ["Nd", 0.0851, 0.2316, 0.8959], ["Nd", 0.9258, 0.1414, 0.7906], ["Ga", 0.2486, 0.0749, 0.5012], ["O", 0.8864, 0.0105, 0.835], ["Nd", 0.1061, 0.2804, 0.5674], ["O", 0.2934, 0.0694, 0.9368], ["N", 0.7681, 0.16, 0.4614], ["O", 0.4889, 0.3795, 0.8727], ["O", 0.0673, 0.3254, 0.9506], ["Ga", 0.2697, 0.964, 0.8971], ["O", 0.0778, 0.2296, 0.8126], ["Nd", 0.2487, 0.8448, 0.562]]}, "definitions": "The barrier for holes is the channel's valence edge less the insulator's, and that for electrons is the insulator's conduction edge less the channel's. By our own rule, the glass's valence edge passes over one filled level for every 20 anions, which in oxides usually puts it 0.2 to 0.7 eV under the highest, and with nitrogen can put it further. Its conduction edge passes over up to as many empty levels that are spread over fewer than ten atoms.", "run_times": ["r²SCAN and HSE06 on the channel's crystal in our DFT code (8 atoms): 28 s on 16 vCPUs (AMD EPYC).", "melt, quench and vibrations of the glass with PET-MAD, 6 runs (104 atoms): 2,461 to 2,676 s each on 4 vCPUs (AMD EPYC).", "r²SCAN relaxation of the glass in our DFT code, 6 runs (104 atoms): 137 to 1,265 s each on 16 vCPUs (AMD EPYC, Intel Xeon).", "levels of the glass in our DFT code, once with HSE06 and twice with dielectric-dependent PBE0, 6 runs (104 atoms): 295 to 627 s each on 16 vCPUs (AMD EPYC, Intel Xeon).", "melt and quench of the insulator on the channel with PET-MAD, 10 runs (248 atoms): 745 to 1,504 s each on 16 vCPUs (AMD EPYC, Intel Xeon).", "r²SCAN relaxation of the stack in our DFT code, 10 runs (248 atoms): 373 to 934 s each on 16 vCPUs (AMD EPYC, Intel Xeon)."]}